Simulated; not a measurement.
{"material": "amorphous SiO₂/largely crystalline HfO₂ with an oxide layer of 50% Li and 50% Mg", "family": "dipole layers between amorphous silica and largely crystalline hafnia", "design": {"dopant": "Li", "codopant": "Mg", "share": 50}, "added_cations_1e14_per_cm2": {"Li": 3.63, "Mg": 3.63}, "method": "Learned potentials made this structure. NEP89 quenched the two films, and PET-MAD relaxed them, and then, with every mass set to 25 u, melted the middle of the stack at 5000 K, held it at 3200 K for 4.5 ps, cooled it to 1400 K in 9 ps and then to 100 K, and relaxed it. r²SCAN at 500 eV (PAW, Γ point, dipole correction) then relaxed it for up to 12 steps, towards 0.12 eV/Å. Atoms tagged 0 stayed where the potentials put them, and those tagged 2 moved as one body. The undoped stacks' and crystalline oxides' values were calculated beforehand in the DFT code, with the same PAW files. A threshold shift is the vacuum step of a blank, which is the same stack with a layer of HfO₂, less this stack's.", "check_against_measurements": "This method missed its check: for six elements, differences between mean shifts were 0.32 V off, where 0.25 was allowed and predicting no change gives 0.44. That supports a large change's direction, and not its size. The other quantities are unchecked. No measured shift was compared for Li.", "limits": "There is no silicon channel, gate metal or fixed charge, and the layer was put at the interface by hand. The potentials have no explicit long-range electrostatics. PET-MAD's energies favour large dipoles more than r²SCAN's do, so it probably exaggerates differences between layers. The slab's free faces can set its gap. The melt's height is fixed by an assumed volume for each oxide, which the added thickness mostly repeats.", "note": "This is one small glass. Its step scatters from glass to glass by 0.6 to 1.2 V, depending on the layer, so only the mean of many is a prediction. A state's shares are as the DFT code divides it among the atoms, and another division would give other shares.", "zero_of_the_shifts": "The blank only adds HfO₂ to HfO₂, which should shift nothing, yet its vacuum step lies 0.26 ± 0.05 V from that of the stack with no layer, for an unknown cause. So the zero of these shifts is unsure by about that much, and those from the blank were mostly more negative than the measured ones.", "threshold_shift_of_all_cells_V": {"mean": -0.678, "standard_error": 0.085, "cells": 128, "mean_from_the_stack_with_no_layer": -0.414}, "r2SCAN": {"vacuum_step_hafnia_less_silica_eV": -0.629, "slab_gap_eV": 4.071, "highest_filled_state_shares": {"O": 0.94, "Si": 0.01, "Hf": 0.05, "Mg": 0.01, "Li": 0.0}, "lowest_empty_state_shares": {"O": 0.39, "Si": 0.0, "Hf": 0.61, "Mg": 0.0, "Li": 0.0}, "threshold_shift_V": -0.661, "largest_force_left_eV_per_angstrom": 0.113, "dopants": {"Li": {"effective_coordination_number": 3.24, "oxygen_bond_angstrom": 1.997, "share_of_its_oxygens_on_Si": 0.75, "share_of_its_oxygens_on_Hf": 0.42}, "Mg": {"effective_coordination_number": 4.41, "oxygen_bond_angstrom": 2.062, "share_of_its_oxygens_on_Si": 0.4, "share_of_its_oxygens_on_Hf": 0.6}}, "Si_O_Si_bridges": 42, "oxygens_on_one_Si": 12, "O_O_bonds": 0}, "structure_from_the_learned_potentials": {"cell_angstrom": [10.5, 10.5, 28.0], "elements": "O Si O Si O O O Si Si Si Si O O O O O O O Si O O O O O O O O Si Si O O O Si Si Si Si O O O O O Si O Si Si O O Si O O O Si Si Si O O Si O O O O O O O O O O Si Si O O Si O O O Hf Hf O O O O Hf Hf O O Hf O O O Hf Hf O Hf O O O O O O Hf Hf Hf O Hf Hf O O O O O O O O O Hf Hf Hf O O O O Hf Hf O O O Hf O O Hf O Hf Hf O Hf O O O O Hf O O O O O O O Mg Li Li Mg O Mg Mg Li Li O O", "tags": "00011100100010000111001100100010110000110000111000011111110011111011111012211122112222122111112111222211121111111112222122222211112121212212222211111111111111", "positions_angstrom": [[5.39, 8.342, 5.987], [2.246, 3.444, 6.071], [2.34, 6.485, 8.055], [3.537, 9.004, 11.098], [9.036, 5.203, 10.832], [2.555, 7.606, 14.836], [1.194, 2.421, 5.353], [0.856, 8.887, 6.569], [7.74, 4.387, 10.233], [4.861, 2.137, 6.685], [2.404, 6.354, 6.426], [0.125, 1.775, 7.678], [9.706, 9.208, 10.591], [1.341, 10.381, 6.132], [5.27, 7.155, 8.302], [6.27, 3.005, 6.697], [5.158, 4.375, 8.546], [3.71, 3.908, 10.429], [1.85, 1.187, 11.296], [5.779, 2.188, 16.923], [3.773, 2.955, 5.778], [7.704, 4.504, 8.581], [9.016, 9.393, 13.147], [3.126, 4.635, 13.261], [3.962, 6.274, 6.057], [1.108, 8.76, 8.167], [2.568, 8.015, 10.202], [6.443, 4.4, 7.55], [5.823, 9.786, 6.6], [7.312, 9.922, 6.012], [7.523, 0.228, 10.351], [1.628, 7.661, 5.831], [4.865, 2.864, 15.638], [7.066, 1.636, 10.957], [0.986, 2.712, 8.658], [5.941, 8.342, 9.158], [6.418, 5.698, 6.558], [5.719, 9.681, 8.229], [3.03, 0.058, 11.02], [0.844, 8.568, 12.935], [4.353, 1.982, 8.236], [0.433, 1.247, 6.175], [5.031, 0.62, 6.127], [8.786, 10.09, 6.564], [10.257, 9.565, 12.134], [5.037, 8.622, 10.503], [3.453, 8.616, 12.654], [1.553, 7.498, 9.068], [9.752, 8.802, 6.301], [9.444, 0.815, 5.712], [1.853, 4.984, 5.736], [1.755, 3.932, 12.818], [0.092, 5.127, 10.361], [2.298, 8.873, 13.83], [0.515, 0.466, 11.888], [2.14, 2.407, 12.29], [6.908, 2.081, 13.921], [5.659, 2.171, 10.371], [0.121, 3.906, 9.305], [8.699, 10.322, 8.18], [7.52, 8.249, 9.496], [6.447, 4.979, 10.95], [5.272, 2.187, 14.234], [0.399, 6.579, 9.691], [1.586, 1.773, 9.806], [2.088, 3.343, 7.67], [1.092, 4.816, 11.555], [8.448, 9.632, 9.646], [4.639, 3.05, 9.463], [8.105, 2.833, 10.616], [6.983, 1.311, 12.516], [5.295, 6.881, 6.7], [1.449, 9.37, 17.181], [7.721, 0.552, 22.643], [7.393, 9.302, 20.83], [4.602, 5.854, 18.342], [7.172, 0.53, 16.98], [0.9, 7.439, 18.912], [10.162, 0.557, 22.592], [4.864, 9.308, 20.633], [8.649, 6.169, 13.472], [9.258, 7.818, 14.402], [1.03, 4.052, 21.118], [2.47, 4.051, 22.645], [4.911, 7.556, 22.592], [8.866, 5.802, 22.218], [0.78, 5.475, 16.854], [7.721, 4.052, 22.647], [2.143, 2.302, 20.83], [10.151, 2.43, 18.498], [7.266, 7.793, 17.419], [0.519, 3.912, 13.856], [7.296, 3.882, 17.41], [6.046, 0.591, 18.971], [2.471, 0.551, 22.644], [7.539, 3.567, 13.73], [5.898, 9.371, 16.968], [0.374, 0.572, 18.963], [7.393, 2.303, 20.831], [3.615, 5.801, 22.219], [3.616, 9.3, 22.218], [6.28, 4.053, 21.12], [0.706, 2.574, 16.807], [10.152, 5.749, 18.533], [10.357, 9.179, 18.327], [2.143, 9.302, 20.83], [3.501, 0.583, 18.13], [5.975, 7.707, 19.027], [10.463, 7.736, 15.901], [0.857, 4.04, 19.054], [6.034, 3.937, 18.997], [3.58, 4.024, 18.657], [3.397, 2.643, 16.228], [5.665, 5.909, 13.391], [4.525, 2.282, 18.606], [1.029, 0.552, 21.119], [8.867, 2.302, 22.22], [10.162, 4.057, 22.589], [10.116, 2.309, 20.634], [8.903, 7.347, 18.42], [7.721, 7.552, 22.644], [1.03, 7.552, 21.116], [8.866, 9.302, 22.219], [2.47, 7.55, 22.642], [10.114, 9.311, 20.633], [10.114, 5.811, 20.633], [4.602, 9.407, 18.547], [7.557, 7.472, 15.413], [8.323, 2.026, 17.69], [1.918, 7.317, 16.72], [2.143, 5.801, 20.83], [7.076, 5.445, 14.649], [6.28, 7.552, 21.118], [8.578, 9.65, 17.363], [6.28, 0.551, 21.118], [6.423, 5.925, 17.316], [7.393, 5.801, 20.832], [10.162, 7.557, 22.589], [3.546, 7.746, 18.17], [3.616, 2.301, 22.22], [4.865, 2.308, 20.636], [4.911, 4.056, 22.591], [4.911, 0.554, 22.59], [4.864, 5.811, 20.635], [8.535, 4.621, 16.005], [3.364, 5.748, 16.748], [7.491, 1.15, 15.115], [2.171, 0.66, 16.374], [9.306, 4.385, 12.956], [3.806, 5.488, 9.262], [4.743, 4.645, 12.11], [8.836, 4.241, 18.654], [10.388, 4.036, 15.636], [2.216, 4.051, 17.228], [6.986, 6.436, 12.046], [3.772, 6.041, 14.401], [5.674, 4.261, 15.721], [2.299, 10.263, 14.588]]}, "structure_after_r2SCAN": {"cell_angstrom": [10.5, 10.5, 28.0], "elements": "O Si O Si O O O Si Si Si Si O O O O O O O Si O O O O O O O O Si Si O O O Si Si Si Si O O O O O Si O Si Si O O Si O O O Si Si Si O O Si O O O O O O O O O O Si Si O O Si O O O Hf Hf O O O O Hf Hf O O Hf O O O Hf Hf O Hf O O O O O O Hf Hf Hf O Hf Hf O O O O O O O O O Hf Hf Hf O O O O Hf Hf O O O Hf O O Hf O Hf Hf O Hf O O O O Hf O O O O O O O Mg Li Li Mg O Mg Mg Li Li O O", "tags": "00011100100010000111001100100010110000110000111000011111110011111011111012211122112222122111112111222211121111111112222122222211112121212212222211111111111111", "positions_angstrom": [[5.39, 8.342, 5.987], [2.246, 3.444, 6.071], [2.34, 6.485, 8.055], [3.542, 9.002, 11.083], [9.047, 5.172, 10.841], [2.454, 7.567, 14.754], [1.194, 2.421, 5.353], [0.856, 8.887, 6.569], [7.754, 4.352, 10.229], [4.861, 2.137, 6.685], [2.404, 6.354, 6.426], [0.125, 1.775, 7.678], [9.721, 9.159, 10.528], [1.341, 10.381, 6.132], [5.27, 7.155, 8.302], [6.27, 3.005, 6.697], [5.158, 4.375, 8.546], [3.728, 3.877, 10.444], [1.84, 1.163, 11.266], [5.583, 2.078, 16.775], [3.773, 2.955, 5.778], [7.704, 4.504, 8.581], [9.003, 9.384, 13.067], [3.073, 4.554, 13.29], [3.962, 6.274, 6.057], [1.108, 8.76, 8.167], [2.58, 8.005, 10.189], [6.443, 4.4, 7.55], [5.823, 9.786, 6.6], [7.312, 9.922, 6.012], [7.529, 0.186, 10.341], [1.628, 7.661, 5.831], [4.688, 2.777, 15.492], [7.088, 1.609, 10.917], [0.986, 2.712, 8.658], [5.941, 8.342, 9.158], [6.418, 5.698, 6.558], [5.719, 9.681, 8.229], [3.035, 0.052, 10.998], [0.832, 8.506, 12.81], [4.353, 1.982, 8.236], [0.433, 1.247, 6.175], [5.031, 0.62, 6.127], [8.786, 10.09, 6.564], [10.253, 9.528, 12.066], [5.043, 8.624, 10.499], [3.449, 8.6, 12.63], [1.553, 7.498, 9.068], [9.752, 8.802, 6.301], [9.444, 0.815, 5.712], [1.853, 4.984, 5.736], [1.702, 3.912, 12.766], [0.1, 5.133, 10.35], [2.238, 8.827, 13.743], [0.5, 0.432, 11.821], [2.092, 2.387, 12.26], [6.794, 2.083, 13.844], [5.69, 2.15, 10.326], [0.121, 3.906, 9.305], [8.699, 10.322, 8.18], [7.522, 8.226, 9.457], [6.454, 4.91, 10.959], [5.14, 2.132, 14.085], [0.381, 6.586, 9.671], [1.604, 1.762, 9.779], [2.088, 3.343, 7.67], [1.166, 4.856, 11.494], [8.45, 9.602, 9.623], [4.656, 3.041, 9.459], [8.14, 2.793, 10.576], [6.97, 1.287, 12.469], [5.295, 6.881, 6.7], [1.321, 9.297, 17.052], [7.551, 0.472, 22.466], [7.223, 9.222, 20.652], [4.491, 5.749, 18.15], [6.989, 0.452, 16.867], [0.739, 7.341, 18.729], [9.992, 0.476, 22.415], [4.694, 9.228, 20.456], [8.496, 6.133, 13.432], [9.13, 7.786, 14.304], [0.86, 3.972, 20.941], [2.3, 3.97, 22.468], [4.741, 7.476, 22.414], [8.697, 5.722, 22.041], [0.64, 5.383, 16.692], [7.551, 3.972, 22.47], [1.974, 2.222, 20.653], [9.996, 2.339, 18.34], [7.117, 7.767, 17.292], [0.394, 3.896, 13.713], [7.174, 3.752, 17.281], [5.87, 0.511, 18.806], [2.301, 0.471, 22.467], [7.375, 3.582, 13.674], [5.714, 9.304, 16.827], [0.213, 0.491, 18.792], [7.223, 2.223, 20.654], [3.445, 5.721, 22.042], [3.446, 9.22, 22.041], [6.11, 3.973, 20.942], [0.537, 2.471, 16.637], [9.97, 5.662, 18.354], [10.203, 9.094, 18.158], [1.973, 9.222, 20.653], [3.313, 0.506, 18.012], [5.805, 7.587, 18.848], [10.311, 7.675, 15.815], [0.692, 3.958, 18.871], [5.86, 3.939, 18.795], [3.418, 3.94, 18.488], [3.217, 2.545, 16.071], [5.552, 5.9, 13.368], [4.333, 2.194, 18.448], [0.86, 0.472, 20.942], [8.697, 2.222, 22.043], [9.992, 3.977, 22.411], [9.946, 2.229, 20.457], [8.744, 7.279, 18.281], [7.552, 7.472, 22.467], [0.861, 7.472, 20.939], [8.696, 9.222, 22.042], [2.301, 7.47, 22.465], [9.945, 9.231, 20.455], [9.944, 5.73, 20.456], [4.402, 9.32, 18.385], [7.425, 7.522, 15.288], [8.145, 1.928, 17.602], [1.773, 7.232, 16.612], [1.973, 5.72, 20.653], [6.894, 5.48, 14.7], [6.11, 7.472, 20.941], [8.41, 9.588, 17.23], [6.11, 0.471, 20.941], [6.302, 5.899, 17.01], [7.223, 5.721, 20.655], [9.992, 7.477, 22.412], [3.388, 7.638, 18.039], [3.446, 2.221, 22.043], [4.696, 2.227, 20.459], [4.741, 3.976, 22.414], [4.742, 0.473, 22.413], [4.694, 5.73, 20.457], [8.415, 4.556, 15.927], [3.239, 5.665, 16.575], [7.368, 1.159, 15.046], [1.97, 0.625, 16.23], [9.123, 4.376, 12.91], [3.79, 5.471, 9.306], [4.717, 4.553, 12.148], [8.663, 4.151, 18.547], [10.245, 3.964, 15.486], [2.058, 3.973, 17.072], [6.952, 6.331, 12.086], [3.658, 5.968, 14.417], [5.497, 4.164, 15.627], [2.186, 10.226, 14.474]]}, "run_times": ["melt and quench of 2 cells with the learned potential PET-MAD, 64 runs (158 atoms): 2,810 to 4,881 s each on 4 vCPUs (AMD EPYC, Intel Xeon).", "r²SCAN relaxation, 128 runs (158 atoms): 86 to 916 s each on 16 vCPUs (AMD EPYC, Intel Xeon).", "HSE06 single point, 4 runs (158 atoms): 367 to 1,049 s each on 16 vCPUs (AMD EPYC, Intel Xeon)."]}